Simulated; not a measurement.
{"formula": "SiO2", "space_group": "P3_221", "property": "point defect", "of": {"defect": "Na on Si's site"}, "method": {"name": "HSE06 supercell at one k-point, with the atoms relaxed from where r²SCAN left them after a search in PBEsol, and corrected for its size", "program": "VASP 6.6.1, with our DFT code for the band gap and the permittivities, and pydefect 0.10.1 for the correction", "known_error": "This sort of defect wasn't checked systematically, but donors' levels deeper than 0.1 eV were 0.3 eV from measured ones on average, and anion vacancies' 0.5 eV; those tests had no relaxation in the hybrid. This method failed a later check on impurities of many sorts, though it would have passed without the cases in Ge. It missed 11 of 52 measured levels, and we allowed at most a fifth. With each missed one put at a band edge, it was off by 17% of the gap on average, and a guess of mid-gap by 24%. That leaves out 54 more, which it hadn't settled or hadn't been run for. Of the 33 in hosts other than Ge it missed 2, and was off by 9%, against that guess's 24%."}, "notes": ["Charges from +3 to −3 were calculated, in a supercell of 72 atoms whose images lie 9.8 Å apart. There, at one mean-value k-point, away from Γ, VASP relaxed 40 defect structures with PBEsol, and then, with r²SCAN, the best at each charge that the defect held. A relaxation stops, often at its first step in the second functional, once it is predicted to gain under 4 meV more in the first or 8 meV in the second, and that gain is counted. One that runs out of steps may have up to 50 meV left. The size correction (after Kumagai and Oba) uses a static permittivity of 4.4 to 4.6 by axis.", "VASP then relaxed the perfect cell and ten of the defect's structures in HSE06, on the same lattice. The perfect cell's atoms moved by up to 0.02 Å, which gained 0.05 eV, and the defect's structures were given the same moves beforehand. The valence-band top is the perfect cell's highest level, moved by r²SCAN's step from its k-point to the true top. The gap of 7.81 eV is HSE06's by our DFT code on r²SCAN's structure, plus the 0.03 eV by which relaxing widened it at the cell's k-point.", "The remaining notes are on the crystal's structure and ground state.", "The gap in r²SCAN is typically 20 to 30% too narrow, by our tests."], "caution": "Some of these results are doubtful; see the notes after them.", "structure": {"cell": {"a": 4.923, "c": 5.418}, "sites": [["Si", "3a", 0.4693, 0, "2/3"], ["O", "6c", 0.1448, 0.7315, 0.5483]], "relaxed_in": "r²SCAN", "starting_structure": "a measured one from the Crystallography Open Database"}, "values": {"stable_charges": null, "transition_levels": null}, "ground_state": {"method": "r²SCAN", "program": "our DFT code", "energy_above_hull_meV_per_atom": 0, "magnetic_order": "none"}, "notes_on_the_results": {"notes": ["The defect's levels aren't settled, since at a charge of +3, +1, 0 and −1 the whole cell rearranged. Started from the same rearrangement, the perfect supercell gains nothing that matters in PBEsol, so the rearrangement is the defect's own, and reaches too far for this cell. The study goes on without counting those runs of the defect, so none of the numbers below is settled. That leaves no calculated state at a charge of +3 and −1, though one there may be stable. It may lie far lower, so any formation energy below may be far too high, and any charge beyond those that were calculated is a guess.", "As the Fermi level rises through the gap, the defect's charge goes from +2 to 0, then −2, then −3. (+2/0) lies 2.69 eV above the valence-band top and 5.12 eV below the conduction-band bottom. It takes more than one electron at once (negative U), and there the charge +1 lies 1.61 eV higher. (0/−2) isn't settled: at a charge of −1, a state that holds its hole may be missing. Whatever that state's energy, the charges 0 and −2 cross 3.16 eV above the valence-band top and 4.65 eV below the conduction-band bottom. The charge of 0 may not be stable at all, since the state at a charge of −1 may lie lower. (−2/−3) lies 4.22 eV above the valence-band top and 3.59 eV below the conduction-band bottom.", "Counting from the valence-band top, the study from r²SCAN's energies, in HSE06's gap of 7.78 eV on r²SCAN's structure, has (+2/0) at 2.53 eV; (0/−2) unsettled at 2.68 eV; (−2/−3) at 5.40 eV. That study's energy at a charge of −2 isn't plain r²SCAN's, whose self-interaction tends to spread a carrier. The trapped hole's energy is taken from its orbital, as calculated in the same structure without that carrier.", "At a charge of −3, it has 4 O at 2.10 to 2.13 Å, where Si had 4 O at 1.61 Å, and lies 0.3 Å off the site, and 4 O atoms have moved 0.7 to 0.8 Å off their sites. At a charge of −2, with one unpaired electron and 84% of the atoms' spin on one O, it has 4 O at 2.07 to 2.18 Å, where Si had 4 O at 1.61 Å, and 4 O atoms have moved 0.6 to 0.8 Å off their sites. At a charge of 0, with three unpaired electrons and 87% of the atoms' spin on four O, it has 4 O at 2.10 Å, where Si had 4 O at 1.61 Å, and lies 0.4 Å off the site, and 2 O atoms have moved 0.8 Å away from the defect's site. At a charge of +2, with one unpaired electron and 95% of the atoms' spin on three O, it has 3 O at 2.09 to 2.29 Å, where Si had 4 O at 1.61 Å (of which 2 O are now 3.12 to 3.34 Å away), and lies 2.1 Å off the site, and one O atom has moved 1.7 Å off its site, and two O have formed a bond of 1.19 Å.", "At a charge of −2 the run of a structure that isn't among the stable ones in r²SCAN didn't finish soundly, and is left out.", "The defect's own relaxation in HSE06 gained 0.05 eV at +2, 0.08 eV at +1, 0.05 eV at 0, 0.03 eV at −2 and 0.03 eV at −3. With self-interaction taken out, the study in r²SCAN traps a hole 5.40 eV from the valence-band top, at a charge of −2. Methods can differ by half an eV or more on such a carrier, even on one structure.", "At a charge of −2 the defect can capture an electron from the conduction-band bottom, which frees 3.59 eV. Its luminescence isn't settled, since its levels aren't, so these numbers are only for information. The atoms then move, by 2.6 amu^½ Å in mass-weighted distance, and give 1.50 eV to phonons, so the emission peaks at 2.09 eV. Of that relaxation, 0.52 eV is the correction for the cell's size, mostly for the ions' polarisation beyond it. The motion and its forces are only those within the cell. By the forces that set off that motion, the phonons' mean energy is 96 meV, and so the Huang–Rhys factor is 16. That makes the band 0.89 eV wide at half its height in the cold, and 0.92 eV at 300 K. The two states' parabolas cross 0.73 eV up, which is the classical barrier to capture without light. Any error in HSE06's gap passes into these energies.", "At a charge of +3, +2, +1, 0 and −1 at least one starting structure didn't settle, or rearranged the whole cell, and is left out.", "These further numbers aren't settled. States at a charge of +3, +1, 0 and −1 aren't counted, since the whole cell rearranged before the hybrid's own relaxation. If they are counted, then by HSE06's own states, at +3, +2, +1, 0, −1, −2 and −3, (+3/+1) lies 1.57 eV above the valence-band top, (+1/−1) lies 2.87 eV above the valence-band top, (−1/−3) lies 3.29 eV below the conduction-band bottom, the metastable (−1/−2) lies 2.99 eV below the conduction-band bottom and the uncounted state at a charge of 0 misses being stable by 1.42 eV.", "Each charge's spin was chosen at a k-point that splits degenerate levels, and in PBEsol unless another came close there, so a higher one may be the true one. At a charge of +2 it has moved so far that it is really an interstitial beside a vacancy. Only the nearest neighbours are listed, so longer bonds may be left out.", "No functional gave this defect settled charges or levels, so there are none to compare."]}, "run_times": {"this_property": ["Our DFT code, r²SCAN single point (9 atoms, 5×5×5 k-mesh): 3 s on 4 vCPUs (AMD EPYC).", "Our DFT code, HSE06 single point with band energies (9 atoms, 4×4×4 k-mesh, bands at 3 k-points): 11 s on 16 vCPUs (AMD EPYC).", "Our DFT code, r²SCAN single point with band energies (9 atoms, 180 k-points, bands at 4 k-points): 4 s on 4 vCPUs (AMD EPYC).", "Our DFT code, r²SCAN DFPT Γ-point phonons, permittivity and Born charges with their ground state (9 atoms, 5×5×5 k-mesh, further k-points of its own for the field's response): 11 s on 16 vCPUs (AMD EPYC).", "pydefect, finite-size charge corrections, 70 runs: 2 to 3 s each on 4 vCPUs, summing to 2.5 min.", "Its runs, timed or not, include those on the perfect crystal, and the semilocal search for the defect's structures."]}}